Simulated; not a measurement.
{"formula": "CaMg2Bi2", "space_group": "P-3m1", "property": "point defect", "of": {"defect": "La on Ca's site"}, "method": {"name": "r²SCAN+rVV10 supercell at one k-point, searched from several starting structures in PBEsol, corrected for its size, and set against HSE06's band edges", "program": "VASP 6.6.1, with our DFT code for the band edges and the permittivity, and pydefect 0.10.1 for the correction", "known_error": "Twenty donors' levels were 0.15 eV from measured ones on average, but the seven deeper than 0.1 eV were 0.4 off and the worst 1.4; formation energies were 0.5 eV off for Schottky and Frenkel pairs, nearly all in halides, and a like calculation of neutral oxygen vacancies was 0.8 eV off."}, "notes": ["Charges from +1 to −1 were calculated, in a supercell of 50 atoms whose images lie 11.2 Å apart. There, at one mean-value k-point, away from Γ, VASP relaxed eight defect structures with PBEsol, and then, with r²SCAN+rVV10, the best at each charge that the defect held. A relaxation stops, often at its first step in the second functional, once it is predicted to gain under 4 meV more in the first or 8 meV in the second, and that gain is counted. One that runs out of steps may have up to 50 meV left. The size correction (after Kumagai and Oba) uses a static permittivity of 16.1 to 18.0 by axis.", "Only the nearest neighbours are listed, so longer bonds may be left out.", "The remaining notes are on the crystal's structure and ground state.", "The ground state's two gaps alone don't show whether spin–orbit coupling has inverted the bands.", "Without spin–orbit coupling, the gap in r²SCAN+rVV10 of a compound of Pb, Bi or Po can be far wider than the real one, as it is in PbTe and Bi₂Te₃.", "With spin–orbit coupling a gap in r²SCAN+rVV10 is usually too narrow, unless the bands are inverted, so it needn't be nearer the real one than the gap without."], "caution": "Some of these results are doubtful; see the notes after them.", "structure": {"cell": {"a": 4.735, "c": 7.652}, "sites": [["Ca", "1a", 0, 0, 0], ["Mg", "2d", "1/3", "2/3", 0.3715], ["Bi", "2d", "1/3", "2/3", 0.7591]], "relaxed_in": "r²SCAN+rVV10", "starting_structure": "a measured one from the Crystallography Open Database"}, "values": {"host_band_gap_eV": 1.12, "stable_charges": [1, 0], "further_charges_may_be_stable": true, "transition_levels": [{"charges": "+1/0", "above_valence_band_eV": null, "below_conduction_band_eV": null}], "formation_energy_with_fermi_level_at_valence_band_top_eV": {"+1": -0.57, "0": null}, "formation_energy_with_fermi_level_in_mid_gap_eV": -0.01, "growth_for_these_energies": {"favours_the_defect": "most", "chemical_potentials_from_elements_at_0_K_eV": {"La": -1.8, "Ca": -1.87}, "in_equilibrium_with": ["elemental Mg", "solid LaBi from the Materials Project", "solid LaMg₃Bi₃ (structure by analogy)"]}, "unpaired_electrons": {"+1": 0, "0": 1}}, "ground_state": {"method": "r²SCAN+rVV10", "program": "our DFT code", "energy_above_hull_meV_per_atom": 0, "magnetic_order": "none"}, "notes_on_the_results": {"notes": ["Aligned by the mean electrostatic potential, HSE06's valence-band top lies 0.13 eV below r²SCAN+rVV10's, and its conduction-band bottom 0.01 eV below r²SCAN+rVV10's, whose gap is 1.00 eV with the supercell's settings. These values leave out spin–orbit coupling, which narrows the ground state's gap by 0.58 eV. Unless it is said below, a deep level stays put while those edges move, so its depth changes by that edge's shift.", "At a charge of 0 the electron has a wide orbital made of the band's own states, so that electron's energy is counted from the conduction-band bottom, and moves with it from r²SCAN to HSE06.", "At a charge of +1, it has 6 Bi at 3.31 Å and 6 Mg at 3.96 Å, where Ca had 6 Bi at 3.30 Å and 6 Mg at 3.94 Å. At a charge of 0, with one unpaired electron and 34% of the atoms' spin on one La, it has 6 Bi at 3.31 to 3.34 Å and 6 Mg at 3.92 to 3.98 Å, where Ca had 6 Bi at 3.30 Å and 6 Mg at 3.94 Å.", "The following capture's numbers are only for information, and aren't settled, since the energy of one of its two charges isn't. At a charge of 0 the defect can capture a hole from the valence-band top, which frees 0.94 eV. The atoms then move, by 0.9 amu^½ Å in mass-weighted distance, and give 0.06 eV to phonons, so the emission peaks at 0.88 eV. Of that relaxation, 0.04 eV is the correction for the cell's size, mostly for the ions' polarisation beyond it. The motion and its forces are only those within the cell. They relax too little within the cell for the phonons' energy to be told from noise, but by a classical estimate the band is 0.13 eV wide at half its height at 300 K. As it came, that energy is 23 meV, for a Huang–Rhys factor of 2.5, which is only for information. The two states' parabolas cross 3.3 eV up, which is the classical barrier to capture without light. Any error in HSE06's gap passes into these energies.", "Where La has a partly filled d or f shell, its levels are less sure, since r²SCAN misplaces such a shell. At a charge of −1 the extra electrons spread widely from each of the search's usual starting structures that settled in PBEsol, whose conduction band lies too low. So four distorted starting structures were relaxed again at a k-point where that band lies 0.36 eV higher. None gave a settled structure with those electrons localised in the gap. A DX centre isn't ruled out.", "At a charge of 0 the electron settles on La, whose empty 4f levels r²SCAN puts too low, so that charge's energy and levels aren't settled.", "These numbers aren't settled, and are only for information. With the Fermi level at the valence-band top, the formation energy came out at 0.37 eV at a charge of 0. Counted from the valence-band top, the runs put the level (+1/0) at 0.94 eV.", "With the Fermi level less than 0.57 eV above the valence-band top its energy is below zero, so it would form until it had pushed the Fermi level back."]}, "run_times": {"this_property": ["Our DFT code, r²SCAN single point, 2 runs (5 atoms): 6 s (75 k-points) and 9 s (288 k-points) on 4 vCPUs (Intel Xeon).", "Our DFT code, r²SCAN single point with band energies, 3 runs (5 atoms): from 6 s (75 k-points, bands at 25 k-points) to 10 s (75 k-points, bands at 68 k-points) on 4 vCPUs, summing to 22 s.", "Our DFT code, HSE06 single point (5 atoms, 144 k-points): 21 s on 16 vCPUs (AMD EPYC).", "Our DFT code, r²SCAN DFPT Γ-point phonons, permittivity and Born charges with their ground state (5 atoms, 196 k-points, further k-points of its own for the field's response): 39 s on 16 vCPUs (AMD EPYC).", "pydefect, finite-size charge corrections, 9 runs: 2 to 4 s each on 4 vCPUs, summing to 26 s.", "Its runs, timed or not, include those on the perfect crystal, and any on an element, but not those behind its hull of competing phases."]}}